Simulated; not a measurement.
{"formula": "KOH·4H2O", "space_group": "P2_1/c", "property": "effective masses", "method": {"name": "r²SCAN+rVV10 without spin–orbit coupling or phonons, as the bare bands' conductivity masses, averaged over each edge's carriers at 300 K", "program": "The DFT code and BoltzTraP2 26.3.1", "known_error": "We have no test on bands as narrow as its holes', whose masses depend strongly on the functional, and whose real carriers often hop as small polarons, while in our tests the electrons' masses of 12 semiconductors were 8% off HSE06's."}, "notes": ["The layers lie in the bc plane.", "A carrier's mass is the harmonic mean over directions.", "The distance to the next band is the least at one k-point, among the states within 0.1 eV of the edge.", "Values are capped at 50 mₑ. A heavier mass is only rough, and the interpolation's noise can make it far too light.", "Coordinates of k are in the reciprocal axes of the conventional cell.", "The remaining notes are on the crystal's structure and ground state.", "The gap in r²SCAN+rVV10 is typically 20 to 30% too narrow, by our tests."], "values": {"electron_mass_mₑ": 0.52, "electron_masses_by_direction_mₑ": {"along c": 0.52, "along b": 0.52, "normal to the bc plane": 0.53}, "electron_mass_within_layers_mₑ": 0.52, "electron_density_of_states_mass_mₑ": 0.52, "effective_density_of_conduction_states_at_300_K_per_cm3": 9.4e+18, "conduction_bottom_at": "Γ", "distance_to_the_next_conduction_band_eV": 1.35, "hole_mass_mₑ": 20, "hole_masses_by_direction_mₑ": {"along c": 7.0, "along b": "over 50", "normal to the bc plane": "over 50"}, "hole_mass_within_layers_mₑ": 14, "hole_density_of_states_mass_mₑ": 21, "effective_density_of_valence_states_at_300_K_per_cm3": 2.5e+21, "valence_top_at": "zone-boundary point k = (0, 0.5, 0.5)", "distance_to_the_next_valence_band_eV": 0.0}, "structure": {"cell": {"a": 6.83, "b": 10.943, "c": 7.088, "beta": 98.21}, "sites": [["K", "4e", 0.0836, 0.1566, 0.1485], ["O", "4e", 0.0506, 0.0775, 0.7773], ["O", "4e", 0.1575, 0.6633, 0.0562], ["O", "4e", 0.3415, 0.1836, 0.4778], ["O", "4e", 0.3735, 0.6353, 0.5143], ["O", "4e", 0.4301, -0.0008, 0.717], ["H", "4e", 0.0298, 0.6027, 0.8426], ["H", "4e", 0.1789, 0.0552, 0.7431], ["H", "4e", 0.2393, 0.7364, 0.0458], ["H", "4e", 0.2535, 0.5998, 0.1094], ["H", "4e", 0.3849, 0.12, 0.5757], ["H", "4e", 0.4471, 0.2451, 0.4866], ["H", "4e", 0.3928, 0.5871, 0.3983], ["H", "4e", 0.4388, 0.585, 0.6239], ["H", "4e", 0.4767, 0.0483, 0.344]], "relaxed_in": "r²SCAN+rVV10", "starting_structure": "a measured one from the Crystallography Open Database"}, "ground_state": {"method": "r²SCAN+rVV10", "program": "dft", "energy_above_hull_meV_per_atom": 0, "magnetic_order": "none"}, "notes_on_the_results": {"notes": ["Holes, whose edge lies at the zone-boundary point k = (0, 0.5, 0.5): 6.98 mₑ along c, 210 along b and 500 normal to the bc plane, with a harmonic mean of 20.0. Within the layers the mass runs from 6.98 mₑ along c to 210 along b, with a harmonic mean of 13.5, or 12.3 with the heavier counted as 50. Their density-of-states mass, with all bands and valleys, is 21.3 mₑ. Two bands meet at the edge.", "The remaining notes are on the crystal's structure and ground state.", "Its volume ends 6% smaller than in the measured structure from which it began. The calculation leaves out thermal and zero-point expansion."]}, "run_times": {"this_property": ["r²SCAN+rVV10 single point with band energies, 6 runs (60 atoms, 24 k-points): from 11 s (bands at 1 k-point) to 47 s (bands at 320 k-points) on 16 vCPUs (AMD EPYC), summing to 3.0 min.", "BoltzTraP2, band interpolation and Boltzmann transport (60 atoms, 9 bands, 377 irreducible k-points): 5 s on 4 vCPUs (Intel Xeon).", "Together these used 49 vCPU-minutes."]}}